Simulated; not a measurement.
{"formula": "LaRhPd", "space_group": "Imma", "property": "orbital make-up of the electronic states", "method": {"name": "r²SCAN, with Löwdin's projections of the states", "program": "our DFT code", "known_error": "In our tests on 61 crystals, our DFT code and VASP agreed within 0.05 eV on a centre and 1 point on a share nine times in ten, but another choice of orbitals often changes a share by 10 to 60% of itself, and typically moves a centre by 0.1 eV, or by 0.3 for an early metal's d and 0.7 for a metal's p."}, "notes": ["Our DFT code projects the states on free atoms' orbitals, made orthogonal by Löwdin's method, and our own script averages over energy, so counts and shares are approximate.", "A shell's centre is the mean energy of the middle 80% of its filled states, over all its element's atoms, and its marks are the means around their 10% and 90% points. Its count includes its share of the bonds, so a formally empty shell has one too.", "Energies are from the Fermi level, and states are counted down to −12 eV, or −17 for La 5d. A shell may have gaps between its marks, so its centre is a mean and needn't be a level. Weight in a distant band can pull a mark far out, and the centre too.", "Densities of states are of both spins, and are converged to about 5%, except beside narrow peaks and in dips. Those at the Fermi level are averaged over about 0.1 eV, so beside a steep edge they take in its tail.", "The rest of the states lies in shells that aren't named, such as most elements' outer s, or in no orbital, as between the atoms. Most metals' empty p shells aren't projected on, so their neighbours' counts and shares take in part of that weight.", "The d shell of La is wide enough to take in part of the neighbours' states, so its weight in the filled states and at the Fermi level can be too high.", "The f shell of La is empty in the free atom, so its count is mixed in from other states, and its weight in the filled states and at the Fermi level depends much on the projection."], "structure": {"cell": {"a": 5.411, "b": 5.498, "c": 7.743}, "sites": [["La", "4e", 0, 0.25, 0.6274], ["Rh", "4a", 0, 0, 0], ["Pd", "4c", 0.25, 0.25, 0.25]], "relaxed_in": "r²SCAN", "starting_structure": "a calculated one from the Alexandria database"}, "values": {"filled_shells": {"La 5d": {"electrons_per_atom": 2.2, "centre_eV": -2.8, "lower_mark_eV": -4.7, "upper_mark_eV": -0.7}, "La 4f": {"electrons_per_atom": 0.2, "centre_eV": -2.1, "lower_mark_eV": -4.1, "upper_mark_eV": -0.5}, "Rh 4d": {"electrons_per_atom": 8.3, "centre_eV": -2.27, "lower_mark_eV": -4.2, "upper_mark_eV": -0.8}, "Pd 4d": {"electrons_per_atom": 9.2, "centre_eV": -3.37, "lower_mark_eV": -4.7, "upper_mark_eV": -1.5}}, "states_at_the_fermi_level_per_eV_per_atom": 0.57, "mean_states_per_eV_per_atom_in_ranges_from_the_fermi_level": {"−1.5 to 0 eV": 0.9, "−0.3 to 0 eV": 0.55, "0 to 0.3 eV": 0.57, "0 to 1.5 eV": 0.85}, "shares_at_the_fermi_level_percent": {"Rh 4d": 32, "La 5d": 30, "Pd 4d": 17, "La 4f": 4, "the rest": 16}, "states_at_the_fermi_level_per_eV_per_atom_of_its_element": {"La 5d": 0.52, "La 4f": 0.06, "Rh 4d": 0.55, "Pd 4d": 0.29}}, "ground_state": {"method": "r²SCAN", "program": "our DFT code", "energy_above_hull_meV_per_atom": 36, "magnetic_order": "none"}, "notes_on_the_results": {"notes": ["Within 1.5 eV of the Fermi level the density of states, per eV and atom and averaged over about 0.1 eV, is highest (1.99) at the lower end of that range. Within 1.5 eV of the Fermi level it is lowest (0.48) at +0.70 eV."]}, "run_times": {"this_property": ["Our DFT code, r²SCAN single point with density of states (6 atoms, 9×9×9 k-mesh, 17×17×17 k-mesh for the density of states): 23 s on 16 vCPUs (AMD EPYC)."]}}